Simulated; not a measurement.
{"formula": "Sr7Zr(BO3)6", "space_group": "R-3", "property": "point defect", "of": {"defect": "Li on Sr's site", "site": ["Sr", "18f", 0.0415, 0.4618, 0.3177]}, "method": {"name": "r²SCAN supercell at one k-point, searched from several starting structures in PBEsol, corrected for its size, and set against HSE06's band edges", "program": "VASP 6.6.1, with our DFT code for the band edges and the permittivity, and pydefect 0.10.1 for the correction", "known_error": "Twenty-four acceptors' levels were 0.26 eV from measured ones on average, and mostly too deep, and localised holes were up to 0.8 eV too deep; formation energies were 0.5 eV off for Schottky and Frenkel pairs, nearly all in halides, and a like calculation of neutral oxygen vacancies was 0.8 eV off."}, "notes": ["Charges from +1 to −1 were calculated, in a supercell of 64 atoms whose images lie 9.6 Å apart. There, at one mean-value k-point, away from Γ, VASP relaxed nine defect structures with PBEsol, and then, with r²SCAN, the best at each charge that the defect held. A relaxation stops, often at its first step in the second functional, once it is predicted to gain under 4 meV more in the first or 8 meV in the second, and that gain is counted. One that runs out of steps may have up to 50 meV left. The size correction (after Kumagai and Oba) uses a static permittivity of 10.5 to 11.0 by axis. Of two sites it is on the one that is lowest at a charge of −1, by 0.42 eV in PBEsol. Its other charges were started only there, and on another site its levels may differ.", "The remaining notes are on the crystal's structure and ground state.", "The gap in r²SCAN is typically 20 to 30% too narrow, by our tests."], "caution": "Some of these results are doubtful; see the notes after them.", "structure": {"cell": {"a": 12.511, "c": 9.448}, "sites": [["Sr", "3a", 0, 0, 0], ["Sr", "18f", 0.0415, 0.4618, 0.3177], ["Zr", "3b", 0, 0, 0.5], ["B", "18f", 0.055, 0.1997, 0.2426], ["O", "18f", 0.0093, 0.7441, 0.7973], ["O", "18f", 0.0423, 0.1575, 0.3837], ["O", "18f", 0.0501, 0.8678, 0.1564]], "relaxed_in": "r²SCAN", "starting_structure": "a calculated one from the Materials Cloud three-dimensional crystals database, as copied in the data set Massive Atomic Diversity"}, "values": {"host_band_gap_eV": 5.86, "stable_charges": [0, -1], "further_charges_may_be_stable": true, "transition_levels": [{"charges": "0/-1", "above_valence_band_eV": 1.76, "below_conduction_band_eV": 4.1, "kind": "hole localised at the defect"}], "formation_energy_with_fermi_level_at_valence_band_top_eV": {"0": 1.58, "-1": 3.34}, "formation_energy_with_fermi_level_in_mid_gap_eV": 0.41, "growth_for_these_energies": {"favours_the_defect": "most", "chemical_potentials_from_elements_at_0_K_eV": {"Li": -2.95, "Sr": -5.73}, "in_equilibrium_with": ["O₂ gas at 1000 K and 1 bar", "solid SrZr(BO₃)₂ from OQMD", "solid LiSrBO₃ from the Materials Project", "solid Li₂Sr₄B₁₂O₂₃ from the Materials Project"]}, "unpaired_electrons": {"0": 1, "-1": 0}, "capture_of_a_carrier": {"charge_before": 0, "captures": "electron", "zero_phonon_line_eV": 4.1, "relaxation_energy_eV": 1.39, "mean_phonon_energy_meV": 82, "huang_rhys_factor": 16.8, "classical_barrier_to_nonradiative_capture_eV": 1.33, "emission_peak_if_radiative_eV": 2.71, "emission_width_at_300_K_eV": 0.83}}, "ground_state": {"method": "r²SCAN", "program": "our DFT code", "energy_above_hull_meV_per_atom": 0, "magnetic_order": "none"}, "notes_on_the_results": {"notes": ["Aligned by the mean electrostatic potential, HSE06's valence-band top lies 0.83 eV below r²SCAN's, and its conduction-band bottom 0.36 eV above r²SCAN's, whose gap is 4.67 eV with the supercell's settings. Unless it is said below, a deep level stays put while those edges move, so its depth changes by that edge's shift.", "At the level (0/−1) the hole is localised on a pair of O that were 2.40 Å apart. Its energy is taken from the orbital that it empties, in the distorted cell with that orbital filled, since r²SCAN would spread it out, and moves with the valence-band top from r²SCAN to HSE06. It isn't known whether the defect can turn positive, since no starting structure put a second hole into the first one's distortion.", "At a charge of −1, it has 3 O at 1.93 to 2.00 Å, where Sr had 8 O at 2.48 to 2.93 Å and 1 B at 3.00 Å (of which 1 B is now 4.02 Å away and 5 O are now 3.18 to 3.91 Å away), and lies 1.0 Å off the site. At a charge of 0 the defect has the localised hole. It is shared by two O, which close from 2.40 to 2.20 Å and hold 56% and 36% of its orbital.", "At a charge of 0 the defect can capture an electron from the conduction-band bottom, which frees 4.10 eV. The atoms then move, by 2.8 amu^½ Å in mass-weighted distance, and give 1.39 eV to phonons, so the emission peaks at 2.71 eV. Of that relaxation, 0.46 eV is the correction for the cell's size, mostly for the ions' polarisation beyond it. The motion and its forces are only those within the cell. By the forces that set off that motion, the phonons' mean energy is 82 meV, and so the Huang–Rhys factor is 17. That makes the band 0.80 eV wide at half its height in the cold, and 0.83 eV at 300 K. The two states' parabolas cross 1.3 eV up, which is the classical barrier to capture without light. Any error in HSE06's gap passes into these energies. Stiff modes rule the phonons' mean energy, so the Huang–Rhys factor is a lower bound. The electron is taken from its band's edge, though by this method it first traps itself in this crystal, by 1.13 eV, which would lower the zero-phonon line by as much. In our tests in GaN, this method's emission peaks were 0.15 to 0.9 eV too low.", "By this method a hole also traps itself in the perfect crystal, by 1.04 eV, so no more than the rest of its depth binds it to the defect.", "O₂ is taken as no richer than at 1000 K and 1 bar, and all else is at 0 K. With the Fermi level less than 2.53 eV below the conduction-band bottom its energy is below zero, so it would form until it had pushed the Fermi level back.", "Only the nearest neighbours are listed, so longer bonds may be left out. HSE06 often makes so wide a gap too narrow, by a few tenths of an eV or, in the widest, by over 2 eV, so levels may lie further from one edge or both than is given, and one just inside the true gap may be missed. The edges' error also passes into the formation energies of charged states, and of those with a shallow or localised carrier."]}, "run_times": {"this_property": ["Our DFT code, r²SCAN single point (32 atoms, 3×3×3 k-mesh): 14 s on 4 vCPUs (AMD EPYC).", "Our DFT code, HSE06 single point with band energies (32 atoms, 3×3×3 k-mesh, bands at 1 k-point): 97 s on 16 vCPUs (AMD EPYC).", "Our DFT code, r²SCAN single point with band energies (32 atoms, 54 k-points, bands at 4 k-points): 9 s on 16 vCPUs (AMD EPYC).", "Our DFT code, r²SCAN DFPT Γ-point phonons, permittivity and Born charges with their ground state (32 atoms, 3×3×3 k-mesh, further k-points of its own for the field's response): 60 s on 16 vCPUs (AMD EPYC).", "pydefect, finite-size charge corrections, 20 runs: 2 to 4 s each on 4 vCPUs, summing to 49 s.", "Its runs, timed or not, include those on the perfect crystal, and any on an element, but not those behind its hull of competing phases."]}}